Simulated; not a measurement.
{"material": "amorphous Ge₃₈Te₆₂", "family": "selector and phase-change alloys", "design": {"base": "Te", "second": "Ge", "second_percent": 38, "third": null, "third_percent": 0, "fourth": null, "fourth_percent": 0}, "nominal_atomic_percent": {"Ge": 38.0, "Te": 62.0}, "method": "A learned potential (a NEP) cooled 6 melts of about 100 atoms (starting temperature 1200 K) at 0.7 to 2.1 K/ps, under 0.3 GPa, and another, PET-MAD, annealed them. r²SCAN+rVV10 then relaxed each glass's atoms and volume at 0 K. The melts were cooled under a load, which was chosen to bring six trial glasses near their measured densities. So fast a quench leaves more disorder than a real glass has, and the composition may really crystallise or unmix. The cells were relaxed in r²SCAN+rVV10 at one k-point, without spin, first by VASP and then more tightly by our DFT code, which moved a cell's atoms by up to 0.84 Å. The density, the neighbours, the spectrum and HSE06's levels are our DFT code's, of the cells as it left them. The moduli, the formation energy and any dielectric constant are VASP's, of the cells as VASP had left them. A cell counts as relaxed if no force is over 0.15 eV/Å. A learned potential proposes how the ions follow a strain or a field, and directions in which it slides are pinned. That can leave one cell's modulus a fifth too high. The moduli are Voigt's averages, an upper bound. Neighbours are counted within 0.4 Å of the sum of their covalent radii but not across four-membered rings, and their means are over the atoms. The mean bond length averages each kind of bond's median. The formation energy is from the elements' crystals and molecules, whose runs had their own cutoff and k-meshes, with no correction. The electrons' responses are plain r²SCAN's. The spectrum is our DFT code's, of independent electrons on a 2×2×2 mesh, with the empty bands raised by HSE06's shift. Tauc's line is fitted where α is 100,000 to 400,000 per cm. The index is at 1550 nm, from that spectrum alone. The index leaves out the defects' absorption, below the Tauc gap or under 0.25 eV in r²SCAN. A nearly gapless cell's index can be a fifth from the others'. The gap between a cell's HSE06 levels is left out where its gap at Γ in r²SCAN+rVV10 is under 0.25 eV, as such a cell may have a lower state with spin. In plain r²SCAN the mean gap of the cells whose HSE06 gaps are given is 0.45 eV at Γ, but 0.33 eV on the spectrum's mesh, so a gap at Γ can overstate a cell's band gap.", "check_against_measurements": {"summary": "Against measurements on chalcogenide films and glasses, this method's mean error, and its root-mean-square error in a change, were: density 3% low and 4% (32 cases, and 1 with no value); Young's modulus 14% low and 20% (32 cases); index 7% high and 11% (18 cases); dielectric constant κ 4% high and 24% (8 cases, and 2 with no value); Tauc gap 22% low and 29% (27 cases). Over amorphous materials of all sorts, they were 1% high and 2% for 50 bond lengths, and 1% high and 13% for 53 coordination numbers. Between like materials the Tauc gap did no better than predicting no change. There were too few cases to judge dielectric constant κ. No formation energy or thermal conductivity was compared. The check didn't have our DFT code's relaxation, spectra and levels, so the errors with those are untested.", "properties": {"density": {"bar": "met", "least_change_taken_as_resolved": "10%"}, "Young's modulus": {"bar": "missed, with an error in a change of 20%, against a bar of 13% and 44% for predicting no change", "least_change_taken_as_resolved": "22%"}, "refractive index": {"bar": "missed, with an error in a change of 11%, against a bar of 3.5% and 22% for predicting no change", "least_change_taken_as_resolved": "13%"}, "mean bond length": {"bar": "missed, with an error in a change of 2.7% among films, against a bar of 2% and 22% for predicting no change", "least_change_taken_as_resolved": "4%"}, "mean coordination number": {"bar": "missed, with an error in a change of 13% (15% among films), against a bar of 10% and 69% for predicting no change", "least_change_taken_as_resolved": "17%"}}, "failed": {"Tauc gap, between like materials": "an error in a change of 29%, against a bar of 9% and 24% for predicting no change"}}, "density_g_per_cm3": {"mean": 5.419, "standard_error": 0.061, "cells": 4}, "youngs_modulus_gpa": null, "refractive_index": {"mean": 4.477, "standard_error": 0.057, "cells": 4}, "tauc_gap_ev": {"mean": 0.467, "standard_error": 0.043, "cells": 4}, "mean_coordination": {"mean": 2.77, "standard_error": 0.021, "cells": 4}, "mean_bond_length_angstrom": {"mean": 2.684, "standard_error": 0.005, "cells": 4}, "formation_energy_ev_per_atom": {"mean": 0.059, "standard_error": 0.002, "cells": 4}, "reuss_lower_bound_on_youngs_modulus_gpa": null, "neighbours": {"Ge": {"Ge": {"number": 0.316, "median_distance_angstrom": 2.574}, "Te": {"number": 3.197, "median_distance_angstrom": 2.675}}, "Te": {"Ge": {"number": 1.96, "median_distance_angstrom": 2.675}, "Te": {"number": 0.355, "median_distance_angstrom": 2.849}}}, "spectrum": {"note": "Near and below the gap it includes the defect states that so fast a quench leaves. There one cell's transition can dominate, and so coarse a mesh can exaggerate it. Points that those lowest transitions dominate are left out.", "photon_energy_ev": [1.0, 1.5, 2.0, 2.5, 3.0, 3.5], "epsilon_2": [7.594, 11.894, 13.965, 14.45, 14.653, 14.283]}, "each_cells_hse06_gap_between_levels_at_gamma_ev": [0.705, 0.569, 0.785, null], "hse06_shift_of_the_spectrum_ev": 0.276, "each_cells_refractive_index": [4.473, 4.318, 4.596, 4.58], "notes_on_the_results": {"why_null": "Values of youngs_modulus_gpa and reuss_lower_bound_on_youngs_modulus_gpa that aren't known to be sound are left out.", "remarks": ["3 of the 6 melts showed Bragg peaks at first, and ended amorphous only when cooled again, faster.", "2 of the 6 melts ended with crystallites or stacked layers, and are left out.", "Cell 1 gave no response to a field. As VASP had left it, its ε∞ was very uneven or far too large, as a level in the gap can make it, and is left out.", "Cell 4 gave no response to a field. As VASP had left it, its gap in r²SCAN is under 0.25 eV, which is too narrow for a finite field.", "HSE06's highest filled and lowest empty levels at Γ may be a defect's.", "HSE06's shift is how much further apart it puts the six levels on each side of the gap, on average, than r²SCAN does.", "Tauc's line is fitted to the cells' mean r²SCAN spectrum of independent electrons, raised by HSE06's shift, where α is 100,000 to 400,000 cm⁻¹.", "The cells that have a spectrum have a mean density of 5.419 g/cm³.", "These cells' mean spectrum absorbs at the index's wavelength (α is about 50,000 cm⁻¹), so that figure is the real part."]}, "run_times": ["melt and quench on a learned NEP in LAMMPS, and an anneal on PET-MAD-S 1.6, 6 runs (100 atoms): 1,000 to 1,334 s each on 4 vCPUs (AMD EPYC).", "r²SCAN+rVV10 relaxation in our DFT code, 4 runs (100 atoms): 80 to 233 s each on 8 vCPUs (AMD EPYC).", "r²SCAN optical spectrum and HSE06 levels in our DFT code, 4 runs (100 atoms): 122 to 462 s each on 16 vCPUs (AMD EPYC, Intel Xeon)."]}